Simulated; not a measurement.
{"formula": "Fe3Ni", "space_group": "Fm-3m", "property": "magnetocrystalline anisotropy and orbital moments", "method": {"name": "r²SCAN with spin–orbit coupling, by second variation with a local stand-in for r²SCAN's exchange–correlation kernel in the spins' response", "program": "dft", "known_error": "We haven't tested its orbital moments against measurements."}, "notes": ["Orbital moments are means over a site's atoms, within atomic spheres, in second variation, and positive where parallel to the atom's spin.", "The finest k-mesh has 729 points, with 39 empty bands and a smearing of 0.1 eV.", "An element's sites are numbered as they come in the structure.", "The remaining notes are on the crystal's structure and ground state.", "r²SCAN puts the magnetic metals Cr, Fe and Co too low in energy beside many of their compounds, so one that has been made can seem unstable, most of all where that element is among its competing phases.", "r²SCAN can give a metal moments that are too large, or that the real one lacks, and can choose the wrong order."], "values": {"anisotropy_constant_MJ_per_m3": null, "spin_magnetisation_T": 2.36, "orbital_moments_μB": {"spins along a": {"Fe1": 0.032, "Fe2": 0.044, "Ni": 0.065}}}, "structure": {"cell": {"a": 5.704}, "sites": [["Fe", "4a", 0, 0, 0], ["Fe", "8c", 0.25, 0.25, 0.25], ["Ni", "4b", 0.5, 0.5, 0.5]], "relaxed_in": "r²SCAN", "starting_structure": "a calculated one from the Open Quantum Materials Database"}, "ground_state": {"method": "r²SCAN", "program": "dft", "energy_above_hull_meV_per_atom": 27, "magnetic_order": "ferromagnetic"}, "notes_on_the_results": {"notes": ["Spin–orbit coupling is added to the collinear state by second variation. In r²SCAN the spin moments within atomic spheres are Fe1 2.61, Fe2 3.06, Ni 1.07 μB.", "The crystal and its order are cubic, so to second order in the coupling no direction is favoured. The fourth-order constant that is left isn't calculated. In a metal it is usually some hundredths of a MJ/m³, but can be much more where an atom has a large orbital moment."]}, "run_times": {"this_property": ["r²SCAN single point with force-theorem magnetic anisotropy (4 atoms, 9×9×9 k-mesh, spin-polarised): 15 s on 4 vCPUs (AMD EPYC)."]}}